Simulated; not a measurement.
{"formula": "Ba2Hf3O8", "space_group": "C2/m", "property": "point defect", "of": {"defect": "interstitial Ba"}, "method": {"name": "HSE06 supercell at one k-point, with the atoms held where r²SCAN left them after a search in PBEsol, and corrected for its size", "program": "VASP 6.6.1, with our DFT code for the band gap and the permittivities, and pydefect 0.10.1 for the correction"}, "notes": ["Charges from +2 to −2 were calculated, in a supercell of 65 atoms whose images lie 10.2 Å apart. There, at one mean-value k-point, away from Γ, VASP relaxed 13 defect structures with PBEsol, and then, with r²SCAN, the best at each charge that the defect held. A relaxation stops, often at its first step in the second functional, once it is predicted to gain under 4 meV more in the first or 8 meV in the second, and that gain is counted. One that runs out of steps may have up to 50 meV left. The size correction (after Kumagai and Oba) uses a static permittivity of 11.3 to 19.7 by axis.", "Only its likeliest places were calculated, so a lower one may have been missed. Only the nearest neighbours are listed, so longer bonds may be left out.", "The remaining notes are on the crystal's structure and ground state.", "The gap in r²SCAN is typically 20 to 30% too narrow, by our tests."], "caution": "Some of these results are doubtful; see the notes after them.", "values": {"host_band_gap_eV": 5.7, "stable_charges": [2, 1], "further_charges_may_be_stable": true, "transition_levels": [{"charges": "+2/+1", "above_valence_band_eV": 4.93, "below_conduction_band_eV": 0.77}]}, "structure": {"cell": {"a": 12.556, "b": 6.561, "c": 5.521, "beta": 110.33}, "sites": [["Ba", "4i", 0.2811, 0, 0.8343], ["Hf", "2a", 0, 0, 0], ["Hf", "4h", 0, 0.2616, 0.5], ["O", "4i", 0.0907, 0, 0.402], ["O", "4i", 0.3995, 0, 0.5268], ["O", "8j", 0.0947, 0.2153, 0.8855]], "relaxed_in": "r²SCAN", "starting_structure": "a calculated one from the Alexandria database"}, "ground_state": {"method": "r²SCAN", "program": "our DFT code", "energy_above_hull_meV_per_atom": 104, "magnetic_order": "none"}, "notes_on_the_results": {"notes": ["VASP then ran HSE06 on five of the defect's structures and on the perfect cell, with the atoms held. Those are the states that were stable in r²SCAN or might become so, and the hybrid hasn't tested any other charge. The valence-band top is the perfect cell's highest level, moved by r²SCAN's step from its k-point to the true top, and the gap of 5.7 eV is HSE06's by our DFT code. These values leave out spin–orbit coupling, which hardly changes the ground state's gap.", "The study in r²SCAN has these doubts. At a charge of +1 the electron is loosely trapped. In our tests such ones came out up to 1.1 eV deeper than in HSE06, so that charge's energy and levels aren't settled. The closed shell at a charge of 0 came out unstable beside a stable open one, from whose structure it wasn't started. So a lower form or spin of it may have been missed, and its energy and levels aren't settled. A charge more negative than 0 would be unusual for this defect, and isn't counted. Whether a charge more negative than +1 is stable isn't known, since that turns on an energy that this method can't give. The hybrid ran only on its structures, so a level beside a charge of 0 and −1 isn't settled here either.", "As the Fermi level rises through the gap, the defect's charge seems to go from +2 to +1, then −1. (+2/+1) lies 4.93 eV above the valence-band top and 0.77 eV below the conduction-band bottom. (+1/−1) isn't settled, and came out 5.45 eV above the valence-band top and 0.26 eV below the conduction-band bottom. It takes more than one electron at once, but there the charge 0 lies 0.10 eV higher, so near that a negative U isn't shown.", "Counting from the valence-band top, the study from r²SCAN's energies, in the same gap, has (+2/+1) at 4.61 eV; (+1/−1) unsettled at 5.45 eV. That study's energy at a charge of +1 isn't plain r²SCAN's, whose self-interaction tends to spread a carrier. The trapped electron's energy is taken from its orbital, as calculated in the same structure without that carrier. Not all of that study's levels are settled.", "At a charge of +2, it has 6 O at 2.50 to 2.78 Å, and one Ba atom has moved 1.6 Å away from it. At a charge of +1, with one unpaired electron and 50% of the atoms' spin on two Ba, it has 6 O at 2.55 to 2.83 Å, and one Ba atom has moved 1.6 Å away from it. At a charge of −1, with one unpaired electron and 47% of the atoms' spin on one Ba and one Hf, it has 6 O at 2.51 to 2.95 Å.", "With self-interaction taken out, the study in r²SCAN traps an electron 1.09 eV from the conduction-band bottom, at a charge of +1. Methods can differ by half an eV or more on such a carrier, even on one structure.", "At a charge of −1 the defect has more electrons than its kind usually holds. The extra electrons may be trapped on the host's atoms beside it, and no run shows whether they would be lower if trapped far away.", "HSE06 often makes so wide a gap too narrow, by a few tenths of an eV or, in the widest, by over 2 eV, so levels may lie further from one edge or both than is given, and one just inside the true gap may be missed."], "on_the_method": {"known_error": "This sort of defect wasn't checked systematically, but donors' levels deeper than 0.1 eV were 0.3 eV from measured ones on average, and anion vacancies' 0.5 eV."}}, "run_times": {"this_property": ["Our DFT code, r²SCAN single point (13 atoms, 48 k-points): 9 s on 4 vCPUs (Intel Xeon Platinum 8375C).", "Our DFT code, HSE06 single point with band energies (13 atoms, 30 k-points, bands at 5 k-points): 1.7 min on 16 vCPUs (Intel Xeon).", "Our DFT code, r²SCAN single point with band energies (13 atoms, 100 k-points, bands at 4 k-points): 18 s on 4 vCPUs (Intel Xeon).", "Our DFT code, r²SCAN DFPT Γ-point phonons, permittivity and Born charges with their ground state (13 atoms, 48 k-points, further k-points of its own for the field's response): 4 s on one H100 GPU.", "pydefect, finite-size charge corrections, 24 runs: 2 to 4 s each on 4 vCPUs (Intel Xeon), summing to 56 s.", "Its runs, timed or not, include those on the perfect crystal, and the semilocal search for the defect's structures."]}}